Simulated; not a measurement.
{"formula": "PrSBr", "space_group": "P2_1/c", "property": "refractive index and optical absorption", "method": {"name": "r²SCAN+rVV10 by independent particles, moved to HSE06's gap, without excitons, local fields, phonons or spin–orbit coupling", "program": "our DFT code", "known_error": "We have no test with 4f electrons held in the core, and in our tests on 54 other crystals with direct gaps over 1.2 eV, it missed the refractive index measured below the gap by 3% on average."}, "notes": ["The 4f electrons of Pr are held in the core, so every transition from or to them is missing, and the real crystal can absorb light below these onsets.", "The onsets share the error of HSE06's gap. In our tests on six semiconductors with 4f electrons in the core, HSE06's gap was narrower than the measured one, mostly an edge of absorption, by 0.35 eV on average and by up to 0.6.", "The remaining notes are on the crystal's structure and ground state.", "Pr is calculated as trivalent, with its 4f electrons held in the core, so their moment and levels are left out. Its PAW file is pslibrary's, regenerated with an added f projector that was set by agreement with VASP.", "The gap in r²SCAN+rVV10 is usually too narrow, but the 4f levels that are left out, above all Pr's and Tb's, can really lie inside a wide gap, and make the real one narrower still."], "values": {"refractive_index_at_long_wavelengths": 2.23, "electronic_permittivity": 4.98, "refractive_index_at_589_nm": 2.33, "refractive_index_at_589_nm_by_polarisation": {"nearly perpendicular to the bc plane": 2.23, "at 3° from c": 2.36, "along b": 2.39}, "birefringence_at_long_wavelengths": 0.127, "birefringence_at_589_nm": 0.157, "abbe_number": 17, "onset_of_direct_absorption_at_1_per_μm_eV": 3.57, "onset_above_band_gap_eV": 0.07, "onset_of_direct_absorption_at_10_per_μm_eV": 4.18, "direct_absorption_at_589_nm_per_μm": 0, "efficiency_of_an_ideal_solar_cell_0.5_μm_thick_by_direct_absorption_percent": 1.0}, "structure": {"cell": {"a": 7.009, "b": 7.139, "c": 6.967, "beta": 99.04}, "sites": [["Pr", "4e", 0.1833, 0.0353, 0.2884], ["S", "4e", 0.054, 0.7406, 0.5074], ["Br", "4e", 0.4124, 0.1105, 0.7168]], "relaxed_in": "r²SCAN+rVV10", "starting_structure": "a calculated one from the Materials Project"}, "ground_state": {"method": "r²SCAN+rVV10", "program": "our DFT code", "energy_above_hull_meV_per_atom": 0, "magnetic_order_without_4f_moments": "none"}, "notes_on_the_results": {"notes": ["Every transition is moved up by 0.58 eV, which makes the least direct gap 3.57 eV, as in HSE06. The band gap in HSE06 is 3.50 eV, and without phonons nothing is absorbed between the two.", "The transition across r²SCAN+rVV10's least direct gap, at Γ, is allowed: its Kane energy 2|p|²/m is 1.27 eV, as a mean over polarisations.", "Some polarisation reaches 1 per μm at 3.57 eV, and at 4.26 eV all of them do, a spread of 0.69 eV. The first polarisation lies along c and the last nearly perpendicular to the bc plane, 86° apart.", "Up to 11 eV, the mean ε₂, smoothed by 0.1 eV, has a peak of 8.4 at 7.0 eV."]}, "run_times": {"this_property": ["Our DFT code, HSE06 single point with band energies (12 atoms, 36 k-points, bands at 7 k-points): 3.1 min on 16 vCPUs (Intel Xeon).", "Our DFT code, r²SCAN+rVV10 single point with independent-particle optics (12 atoms, 48 k-points, 130 bands, k·p interpolation between the k-points): 3.2 min on 4 vCPUs (Intel Xeon).", "Our DFT code, r²SCAN+rVV10 single point with independent-particle optics (12 atoms, 48 k-points, 1 k-point for the optics, 47 empty bands): 37 s on 4 vCPUs (Intel Xeon).", "Together these used 64 vCPU-minutes."]}}